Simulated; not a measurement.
{"formula": "SrHfSi3O9", "space_group": "P-6c2", "property": "Seebeck coefficient against doping and temperature", "of": {"carriers": "holes"}, "method": {"name": "Boltzmann equation at a constant relaxation time, on r²SCAN's bands with spin–orbit coupling", "program": "The DFT code and BoltzTraP2 26.3.1", "known_error": "In our only tests with gaps over 1 eV in r²SCAN, on three oxides and TiCoSb, whose gaps reach 2.2 eV, it fell short of all 14 measured coefficients, typically by a third. Our checks add no k-points between the lines that a note describes, so a value can occasionally be off by several times what they show, above all where many bands cross near an edge, as in a supercell."}, "notes": ["Each mass is that of one parabolic band with as many holes and the same conductivity or Seebeck coefficient.", "The values without an axis are for grains of all orientations side by side.", "While one sign of carrier conducts, the coefficient depends on how the relaxation time changes with energy, and not on its length. The second set of values has scattering in proportion to the density of states, which in doped crystals missed measurements by more, nearly always falling short, and sometimes had the wrong sign.", "Doping only moves the Fermi level in the static crystal's bands, which is crude at 10²¹ per cm³. Phonon drag and polarons are left out, and whether the crystal can be so doped or so heated isn't calculated.", "The remaining notes are on the crystal's structure and ground state.", "The gap in r²SCAN is typically 20 to 30% too narrow, by our tests."], "caution": "Some of these results are doubtful; see the notes after them.", "structure": {"cell": {"a": 6.622, "c": 10.036}, "sites": [["Sr", "2a", 0, 0, 0], ["Hf", "2c", "1/3", "2/3", 0], ["Si", "6k", 0.4333, 0.052, 0.25], ["O", "6k", 0.419, 0.2912, 0.25], ["O", "12l", 0.0877, 0.394, 0.1157]], "relaxed_in": "r²SCAN", "starting_structure": "a guess, made by putting other elements into another crystal's structure, and relaxing or resizing it with learned potentials"}, "values": {"net_doping_per_cm3": [1e+18, 1e+19, 1e+20, 1e+21], "seebeck_coefficient_microvolt_per_K": {"300 K": [708, 510, 311, 114], "600 K": [765, 566, 368, 171], "900 K": [797, 598, 400, 202]}, "seebeck_coefficient_with_scattering_by_density_of_states_microvolt_per_K": {"300 K": [708, 510, 312, 113], "600 K": [752, 553, 354, 151], "900 K": [776, 577, 378, 177]}, "seebeck_coefficient_by_axis_microvolt_per_K": {"a": {"300 K": [694, 495, 296, 94], "600 K": [743, 545, 346, 148], "900 K": [778, 579, 381, 184]}, "c": {"300 K": [712, 514, 315, 118], "600 K": [770, 571, 373, 175], "900 K": [801, 602, 404, 205]}}, "conductivity_over_relaxation_time_1e18_per_ohm_m_s": {"300 K": [0.0089, 0.089, 0.88, 8.4], "600 K": [0.008, 0.08, 0.8, 7.6], "900 K": [0.007, 0.07, 0.69, 6.6]}, "conductivity_over_relaxation_time_by_axis_1e18_per_ohm_m_s": {"a": {"300 K": [0.0028, 0.028, 0.27, 2.3], "600 K": [0.0021, 0.021, 0.21, 1.9], "900 K": [0.0017, 0.017, 0.17, 1.5]}, "c": {"300 K": [0.021, 0.21, 2.1, 20], "600 K": [0.02, 0.2, 2.0, 19], "900 K": [0.018, 0.18, 1.7, 17]}}, "fermi_level_below_the_valence_band_top_eV": {"300 K": [-0.16, -0.1, -0.04, 0.05], "600 K": [-0.36, -0.24, -0.12, 0.02], "900 K": [-0.58, -0.4, -0.22, -0.02]}, "conductivity_mass_in_electron_masses": {"300 K": [3.2, 3.2, 3.2, 3.4], "600 K": [3.5, 3.5, 3.5, 3.7], "900 K": [4.0, 4.0, 4.1, 4.3]}, "seebeck_mass_in_electron_masses": {"300 K": [5.3, 5.3, 5.2, 4.2], "600 K": [4.1, 4.1, 4.1, 3.7], "900 K": [3.5, 3.5, 3.5, 3.3]}, "highest_power_factor_over_relaxation_time_1e10_W_per_m_K2_s": {"300 K": 13, "600 K": 22, "900 K": 27}, "doping_at_that_power_factor_per_cm3": {"300 K": 5e+20, "600 K": 9e+20, "900 K": 1e+21}, "seebeck_coefficient_at_that_power_factor_microvolt_per_K": {"300 K": 175, "600 K": 177, "900 K": 202}, "gap_of_these_bands_eV": 5.4}, "ground_state": {"method": "r²SCAN", "program": "dft", "energy_above_hull_meV_per_atom": 2, "magnetic_order": "none"}, "notes_on_the_results": {"notes": ["The bands have a gap of 5.40 eV, against a gap of 5.40 eV without spin–orbit coupling.", "Within 0.3 eV of their top, the valence bands have maxima at K (one valley), at K (2 valleys, in one spin–orbit branch, 0.14 eV lower), at K (2 valleys, in one spin–orbit branch, 0.17 eV lower), at Γ (one valley, 0.18 eV lower) and further off at other points. Valleys with a barrier of under 15 meV between them count as one. Where the coupling parts the spins, a valley that is named for a point may lie beside it. Where two bands cross, the interpolation can make the crossing look like a valley.", "The sums count the calculated bands' states within 1.2 eV of the band edges, with BoltzTraP2's limit on the Fermi function's argument (fd._FD_XMAX) set to 60. For the second set, our script finds the mean squared velocity at each energy in bins of 0.005 meV, on up to eight randomly shifted k-meshes.", "BoltzTraP2 interpolated the bands from 171 k-points that symmetry leaves distinct, and misses further points near the edges by about 1 meV. The crystal's lattice planes lie up to 10.0 Å apart, so each k-point near a band edge was put on a line of 16 across the zone, at right angles to those planes. As a check, the sums were repeated with lines of half as many, and with a Fourier series that is smoother from one line to the next, each time with other random shifts. That changes the given tables of Seebeck coefficients and conductivities by 3% or less, with a coefficient's size taken as at least 86 μV/K and at most 500.", "The highest power factor is sought among the dopings of 10¹⁷ to 10²¹ per cm³ that give the coefficient the carriers' own sign, and leave the Fermi level within 0.5 eV of the gap. At 900 K it is still rising at one of those limits."]}, "run_times": {"this_property": ["r²SCAN+SOC single point with band energies, 2 runs (28 atoms, 48 k-points): 24 s (bands at 21 k-points) and 3.1 min (bands at 96 k-points) on 16 vCPUs.", "r²SCAN+SOC single point with band energies (28 atoms, 48 k-points, bands at 96 k-points): 1.8 min on 16 vCPUs (Intel Xeon).", "BoltzTraP2, band interpolation and Boltzmann transport, 3 runs (28 atoms, 36 bands): from 56 s (95 irreducible k-points) to 64 s (171 irreducible k-points) on 4 vCPUs (AMD EPYC), summing to 2.9 min.", "BoltzTraP2, band interpolation and search for valleys (28 atoms, 36 bands, 81 irreducible k-points): 2 s on 4 vCPUs (AMD EPYC).", "Together these used 96 vCPU-minutes."]}}